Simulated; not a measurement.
{"formula": "Ca2ThSi8O20", "space_group": "I422", "property": "point defect", "of": {"defect": "Li on Ca's site"}, "method": {"name": "r²SCAN supercell at one k-point, searched from several starting structures in PBEsol, corrected for its size, and set against HSE06's band edges", "program": "VASP 6.6.1, with our DFT code for the band edges and the permittivity, and pydefect 0.10.1 for the correction", "known_error": "Twenty-four acceptors' levels were 0.26 eV from measured ones on average, and mostly too deep, and localised holes were up to 0.8 eV too deep; formation energies were 0.5 eV off for Schottky and Frenkel pairs, nearly all in halides, and a like calculation of neutral oxygen vacancies was 0.8 eV off."}, "notes": ["Charges from +1 to −1 were calculated, in a supercell of 124 atoms whose images lie 10.6 Å apart. There, at one mean-value k-point, away from Γ, VASP relaxed nine defect structures with PBEsol, and then, with r²SCAN, the best at each charge that the defect held. A relaxation stops, often at its first step in the second functional, once it is predicted to gain under 4 meV more in the first or 8 meV in the second, and that gain is counted. One that runs out of steps may have up to 50 meV left. The size correction (after Kumagai and Oba) uses a static permittivity of 6.1 to 7.1 by axis.", "The remaining notes are on the crystal's structure and ground state.", "The gap in r²SCAN is typically 20 to 30% too narrow, by our tests."], "caution": "Some of these results are doubtful; see the notes after them.", "structure": {"cell": {"a": 7.478, "c": 15.041}, "sites": [["Ca", "4c", 0, 0.5, 0], ["Th", "2a", 0, 0, 0], ["Si", "16k", 0.1674, 0.2479, 0.6474], ["O", "8j", 0.2037, 0.7037, 0.25], ["O", "16k", 0.0485, 0.2463, 0.3733], ["O", "16k", 0.106, 0.2569, 0.9193]], "relaxed_in": "r²SCAN", "starting_structure": "a measured one from the Crystallography Open Database"}, "values": {"host_band_gap_eV": 6.79, "stable_charges": [0, -1], "further_charges_may_be_stable": true, "transition_levels": [{"charges": "0/-1", "above_valence_band_eV": 2.08, "below_conduction_band_eV": 4.71, "kind": "hole localised at the defect"}], "formation_energy_with_fermi_level_at_valence_band_top_eV": {"0": 1.74, "-1": 3.82}, "formation_energy_with_fermi_level_in_mid_gap_eV": 0.42, "growth_for_these_energies": {"favours_the_defect": "most", "chemical_potentials_from_elements_at_0_K_eV": {"Li": -3.14, "Ca": -6.24}, "in_equilibrium_with": ["O₂ gas at 1000 K and 1 bar", "solid SiO₂ from the Materials Project", "solid ThSiO₄ from the Materials Project", "solid Li₂Si₂O₅ from the Materials Project"]}, "unpaired_electrons": {"0": 1, "-1": 0}, "capture_of_a_carrier": {"charge_before": 0, "captures": "electron", "zero_phonon_line_eV": 4.71, "relaxation_energy_eV": 1.62, "mean_phonon_energy_meV": 78, "huang_rhys_factor": 20.6, "classical_barrier_to_nonradiative_capture_eV": 1.48, "emission_peak_if_radiative_eV": 3.1, "emission_width_at_300_K_eV": 0.88}}, "ground_state": {"method": "r²SCAN", "program": "our DFT code", "energy_above_hull_meV_per_atom": 0, "magnetic_order": "none"}, "notes_on_the_results": {"notes": ["Aligned by the mean electrostatic potential, HSE06's valence-band top lies 0.83 eV below r²SCAN's, and its conduction-band bottom 0.35 eV above r²SCAN's, whose gap is 5.60 eV with the supercell's settings. These values leave out spin–orbit coupling, which hardly changes the ground state's gap. Unless it is said below, a deep level stays put while those edges move, so its depth changes by that edge's shift.", "At the level (0/−1) the hole is localised on a single O (one with 1 Li, 1 Si and 1 Th neighbours). Its energy is taken from the orbital that it empties, in the distorted cell with that orbital filled, since r²SCAN would spread it out, and moves with the valence-band top from r²SCAN to HSE06. It isn't known whether the defect can turn positive, since no starting structure put a second hole into the first one's distortion.", "At a charge of −1, it has 4 O at 2.17 to 2.27 Å, where Ca had 8 O at 2.33 to 2.71 Å (of which 4 O are now 2.94 to 2.98 Å away). At a charge of 0 the defect has the localised hole. 85% of its orbital is on one O. The O's bond to Si, of 1.58 Å, lengthens by 0.08 Å, its bond to Li, of 2.27 Å, lengthens by 0.51 Å, and its bond to Th, of 2.38 Å, lengthens by 0.26 Å. The O moves 0.21 Å relative to those neighbours.", "At a charge of 0 the defect can capture an electron from the conduction-band bottom, which frees 4.71 eV. The atoms then move, by 4.2 amu^½ Å in mass-weighted distance, and give 1.62 eV to phonons, so the emission peaks at 3.10 eV. Of that relaxation, 0.36 eV is the correction for the cell's size, mostly for the ions' polarisation beyond it. The motion and its forces are only those within the cell. By the forces that set off that motion, the phonons' mean energy is 78 meV, and so the Huang–Rhys factor is 21. That makes the band 0.84 eV wide at half its height in the cold, and 0.88 eV at 300 K. The two states' parabolas cross 1.5 eV up, which is the classical barrier to capture without light. Any error in HSE06's gap passes into these energies. Stiff modes rule the phonons' mean energy, so the Huang–Rhys factor is a lower bound. In our tests in GaN, this method's emission peaks were 0.15 to 0.9 eV too low.", "These further numbers aren't settled. A state at a charge of +1 isn't counted, since this method can't put a further, loosely held hole on the same footing as the trapped first one. If it is counted, then by r²SCAN's own states, at +1, 0 and −1, without the trapped one, (+1/0) lies 0.76 eV above the valence-band top.", "By this method a hole also traps itself in the perfect crystal, by 1.07 eV, so no more than the rest of its depth binds it to the defect.", "O₂ is taken as no richer than at 1000 K and 1 bar, and all else is at 0 K. With the Fermi level less than 2.97 eV below the conduction-band bottom its energy is below zero, so it would form until it had pushed the Fermi level back.", "Only the nearest neighbours are listed, so longer bonds may be left out. HSE06 often makes so wide a gap too narrow, by a few tenths of an eV or, in the widest, by over 2 eV, so levels may lie further from one edge or both than is given, and one just inside the true gap may be missed. The edges' error also passes into the formation energies of charged states, and of those with a shallow or localised carrier."]}, "run_times": {"this_property": ["Our DFT code, r²SCAN single point (31 atoms, 3×3×3 k-mesh): 19 s on 4 vCPUs (AMD EPYC).", "Our DFT code, HSE06 single point (31 atoms, 16 k-points): 49 s on 16 vCPUs (AMD EPYC).", "Our DFT code, r²SCAN single point with band energies (31 atoms, 75 k-points, bands at 4 k-points): 32 s on 4 vCPUs (AMD EPYC).", "Our DFT code, r²SCAN DFPT Γ-point phonons, permittivity and Born charges with their ground state (31 atoms, 3×3×3 k-mesh, further k-points of its own for the field's response): 73 s on 16 vCPUs (AMD EPYC).", "pydefect, finite-size charge corrections, 15 runs: 2 to 4 s each on 4 vCPUs, summing to 46 s.", "Its runs, timed or not, include those on the perfect crystal, and any on an element, but not those behind its hull of competing phases."]}}